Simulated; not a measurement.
{"formula": "C4H2Cl2N4O3", "space_group": "P2_1/c", "property": "band gap", "method": {"name": "HSE06, without phonons or spin–orbit coupling, but for the values that name the coupling", "program": "dft", "known_error": "In our tests on crystals of molecules or rare-gas atoms, HSE06's gap was 2 to 4.6 eV narrower than our G₀W₀'s and 3.8 narrower than one measured band gap, though 0.3 above one edge of absorption."}, "notes": ["Coordinates of k are in the reciprocal axes of the conventional cell."], "values": {"band_gap_eV": 4.33, "gap_type": "direct", "valence_top_at": "Γ", "conduction_bottom_at": "Γ", "least_direct_gap_eV": 4.33, "band_gap_with_spin_orbit_eV": 4.33}, "structure": {"cell": {"a": 8.023, "b": 11.23, "c": 10.717, "beta": 128.44}, "sites": [["C", "4e", 0.0536, 0.223, 0.0447], ["C", "4e", 0.076, 0.6733, 0.9895], ["C", "4e", 0.2419, 0.6252, 0.1431], ["C", "4e", 0.3288, 0.6667, 0.3025], ["H", "4e", 0.1385, 0.0756, 0.857], ["H", "4e", 0.3944, 0.5733, 0.5911], ["O", "4e", 0.1693, 0.0906, 0.9597], ["O", "4e", 0.199, 0.5148, 0.9634], ["O", "4e", 0.408, 0.6392, 0.5393], ["N", "4e", 0.0468, 0.1858, 0.929], ["N", "4e", 0.0519, 0.604, 0.8813], ["N", "4e", 0.3201, 0.5958, 0.3909], ["N", "4e", 0.3148, 0.5292, 0.1241], ["Cl", "4e", 0.2026, 0.1619, 0.2318], ["Cl", "4e", 0.4438, 0.6943, 0.8574]], "relaxed_in": "r²SCAN+rVV10", "starting_structure": "a measured one from the Crystallography Open Database"}, "ground_state": {"method": "r²SCAN+rVV10", "program": "dft", "energy_above_hull_meV_per_atom": 591, "band_gap_eV": 3.3, "magnetic_order": "none"}, "notes_on_the_results": {"notes": ["The valence bands are as high at a point near k = (0.07, 0, 0.11), to within 0.01 eV.", "The conduction bands are as low at a point near k = (0.27, 0, −0.25), to within 0.01 eV.", "Spin–orbit coupling doesn't change the gap in r²SCAN on this structure, and so is taken not to change HSE06's."]}, "run_times": {"this_property": ["HSE06 single point with band energies (60 atoms, 8 k-points, bands at 6 k-points): 1.8 min on 32 vCPUs (Intel Xeon).", "r²SCAN single point, 2 runs (60 atoms): 6 s (12 k-points) and 35 s (60 k-points) on 16 vCPUs.", "r²SCAN single point with band energies, 2 runs (60 atoms, 12 k-points): 36 s (bands at 26 k-points) and 40 s (bands at 68 k-points) on 16 vCPUs (Intel Xeon).", "r²SCAN+SOC single point with band energies (60 atoms, 12 k-points, with a search for the band edges over many further k-points): 66 s on 16 vCPUs (Intel Xeon).", "Together these used 1.7 vCPU-hours.", "Of these, the runs added for a study of the band edges with spin–orbit coupling (methods run: r²SCAN, r²SCAN+SOC) used 49 vCPU-minutes.", "A calculation may also rest on runs that weren't added for it."]}}